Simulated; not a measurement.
{"formula": "Bi2O3", "space_group": "Pccn", "property": "point defect", "of": {"defect": "F on O's site", "site": ["O", "4c", 0.25, 0.25, 0.4902]}, "method": {"name": "DD-RSH-CAM supercell at one k-point, with the atoms held where r²SCAN left them after a search in PBEsol, and corrected for its size", "program": "VASP 6.6.1, with our DFT code for the band gap and the permittivities, and pydefect 0.10.1 for the correction", "known_error": "Seventeen donors' levels were 0.19 eV from measured ones on average, but the six deeper than 0.1 eV were 0.4 off and the worst 1.7."}, "notes": ["Charges from +1 to −1 were calculated, in a supercell of 80 atoms whose images lie 11.2 Å apart. There, at one mean-value k-point, away from Γ, VASP relaxed eleven defect structures with PBEsol, and then, with r²SCAN, the best at each charge that the defect held. A relaxation stops, often at its first step in the second functional, once it is predicted to gain under 4 meV more in the first or 8 meV in the second, and that gain is counted. One that runs out of steps may have up to 50 meV left. The size correction (after Kumagai and Oba) uses a static permittivity of 15 to 63 by axis. Of two sites it is on the one that is lowest at a charge of +1, by 0.35 eV in PBEsol. Its other charges were started only there, and on another site its levels may differ.", "Only the nearest neighbours are listed, so longer bonds may be left out.", "In our tests on nine oxides of Zn, Cd or main-group metals, DD-RSH-CAM's gap was always wider than the measured one, by 0.7 eV on average. So this gap may be too wide, and levels may lie nearer one edge or both than is given."], "caution": "Some of these results are doubtful; see the notes after them.", "structure": {"cell": {"a": 5.118, "b": 12.689, "c": 5.602}, "sites": [["Bi", "8e", 0.0418, 0.1261, 0.1823], ["O", "4c", 0.25, 0.25, 0.4902], ["O", "8e", 0.1256, 0.0575, 0.8343]], "relaxed_in": "r²SCAN", "starting_structure": "a measured one from the Crystallography Open Database"}, "values": {"host_band_gap_eV": 3.95, "stable_charges": [1, -1], "transition_levels": [{"charges": "+1/-1", "above_valence_band_eV": 3.73, "below_conduction_band_eV": 0.22}]}, "ground_state": {"method": "r²SCAN", "program": "our DFT code", "energy_above_hull_meV_per_atom": 0, "magnetic_order": "none"}, "notes_on_the_results": {"notes": ["VASP then ran DD-RSH-CAM on three of the defect's structures and on the perfect cell, with the atoms held. Those are the states that were stable in r²SCAN or might become so, and the hybrid hasn't tested any other charge. The valence-band top is the perfect cell's highest level, moved by r²SCAN's step from its k-point to the true top, and the gap of 3.9 eV is DD-RSH-CAM's by our DFT code. These values leave out spin–orbit coupling, which narrows the ground state's gap by 0.09 eV. DD-RSH-CAM's share of exact exchange falls from 100% at short range to 20% at long range, which is the inverse of the crystal's electronic permittivity, and is half way between at 0.4 Å.", "As the Fermi level rises through the gap, the defect's charge goes from +1 to −1. (+1/−1) lies 3.73 eV above the valence-band top and 0.22 eV below the conduction-band bottom. It takes more than one electron at once (negative U), and there the charge 0 lies 0.20 eV higher by a hydrogen-like estimate.", "Counting from the valence-band top, the study from r²SCAN's energies, in HSE06's gap of 3.3 eV, has (+1/−1) at 3.11 eV. That puts (+1/−1) 0.17 eV below HSE06's conduction-band bottom.", "At a charge of +1, it has 4 Bi at 2.36 to 2.68 Å and 4 O at 2.68 to 2.82 Å, where O had 4 Bi at 2.18 to 2.57 Å and 4 O at 2.67 to 2.80 Å. At a charge of −1, it has 3 Bi at 2.30 to 2.51 Å and 1 O at 2.61 Å, where O had 4 Bi at 2.18 to 2.57 Å and 1 O at 2.67 Å (of which 1 Bi is now 2.86 Å away), and lies 0.5 Å off the site, and one O atom has moved 1.2 Å off its site.", "At a charge of 0, DD-RSH-CAM leaves a force of 0.8 eV/Å, net of any in the perfect cell, on an atom of a localised state that misses being stable by 0.48 eV, so that state might gain up to some tenths of an eV by relaxing.", "Another form of this crystal is 3 meV per atom lower, so this one may be unstable to a distortion that this supercell can't hold.", "The remaining notes are on the crystal's structure and ground state.", "Without spin–orbit coupling, a wide gap in r²SCAN of an oxide of Bi is typically within about 10% of the measured edge of absorption."]}, "run_times": {"this_property": ["Our DFT code, r²SCAN DFPT permittivity and Born charges with their ground state (20 atoms, 48 k-points, further k-points of its own for the field's response): 35 s on 16 vCPUs (AMD EPYC).", "Our DFT code, RPA@r²SCAN dielectric matrix at one q-point with its ground state (20 atoms, 2 k-points, 1,518 empty bands, 150 eV screening cutoff): 40 s on 16 vCPUs (AMD EPYC).", "Our DFT code, DD-RSH-CAM single point (20 atoms, 24 k-points): 1.7 min on 16 vCPUs (AMD EPYC).", "Our DFT code, r²SCAN single point (20 atoms, 24 k-points): 14 s on 4 vCPUs (AMD EPYC).", "Our DFT code, HSE06 single point (20 atoms, 24 k-points): 51 s on 16 vCPUs (AMD EPYC).", "Our DFT code, r²SCAN single point with band energies (20 atoms, 64 k-points, bands at 4 k-points): 18 s on 4 vCPUs (AMD EPYC).", "Our DFT code, r²SCAN DFPT Γ-point phonons, permittivity and Born charges with their ground state (20 atoms, 48 k-points, further k-points of its own for the field's response): 1.7 min on 16 vCPUs (AMD EPYC).", "Our DFT code, r²SCAN DFPT Γ-point phonons with their ground state (20 atoms, 168 k-points): 2.4 min on 16 vCPUs (AMD EPYC).", "pydefect, finite-size charge corrections, 18 runs: 2 to 7 s each on 4 vCPUs, summing to 54 s.", "Its runs, timed or not, include those on the perfect crystal, and the semilocal search for the defect's structures."]}}